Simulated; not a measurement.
{"formula": "ZrNi6Ga", "space_group": "P4/mmm", "property": "phonon-limited electrical resistivity", "method": {"name": "An attempt at harmonic phonons and their coupling to each spin's electrons by linear response in PBEsol, without spin–orbit coupling", "program": "dft", "known_error": "It leaves out magnons and disorder of the spins, and in our tests it gave 0.24 to 0.79 times the measured resistivities of seven magnets that are ordered at 300 K, and Fe's current a polarisation of 21%, against 77% measured in a film (arXiv:2412.20531)."}, "notes": ["It's in PBEsol since we don't run r²SCAN's linear response on magnets."], "caution": "The crystal's structure or ground state is in some doubt; see the notes after the results.", "values": {"resistivity_300K_microohm_cm": null}, "structure": {"cell": {"a": 3.673, "c": 7.071}, "sites": [["Zr", "1a", 0, 0, 0], ["Ni", "1c", 0.5, 0.5, 0], ["Ni", "1d", 0.5, 0.5, 0.5], ["Ni", "4i", 0, 0.5, 0.2654], ["Ga", "1b", 0, 0, 0.5]], "relaxed_in": "r²SCAN", "starting_structure": "a guess, made by putting other elements into another crystal's structure, and relaxing or resizing it with learned potentials"}, "ground_state": {"method": "r²SCAN", "program": "dft", "energy_above_hull_meV_per_atom": 8, "magnetic_order": "ferromagnetic"}, "notes_on_the_results": {"notes": ["No value is given. PBEsol loses its moments, so the response would be of another state than the ground state's. Either state may be the real one.", "The remaining notes are on the crystal's structure and ground state.", "DFT often gives a metal weak moments that the real one lacks, so this one's may not be real."]}, "run_times": {"this_property": ["PBEsol single point, 3 runs (8 atoms): from 9 s (100 k-points, spin-polarised) to 31 s (968 k-points, spin-polarised) on 4 vCPUs (Intel Xeon), summing to 57 s.", "PBEsol relaxation (8 atoms, 384 k-points, 6 steps): 22 s on 4 vCPUs (Intel Xeon).", "Together these used 5.3 vCPU-minutes."]}}